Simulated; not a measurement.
{"material": "amorphous Al₀.₆Ta₀.₄O₁.₉ on monolayer MoS₂", "family": "amorphous insulators on monolayer channels", "design": {"channel": "MoS2", "host": "Al", "guest": "Ta", "share": 0.4, "nitrogen": 0}, "what": "one periodic stack of amorphous Al₀.₆Ta₀.₄O₁.₉ and monolayer MoS₂, with two interfaces", "formula": "Al24Mo12Ta16H8O80S24", "method": "A stack is periodic, with one perfect trigonal prismatic sheet of 12 formula units between the two faces of a film of the insulator. The film was melted and quenched alone by the learned potential PET-MAD, with every mass set to 25 u, and four hydrogens on each face, which extra anions balance (two H₂O in an oxide). Restraints kept it within 21 Å, the anions apart, and each hydrogen on an anion near its face. That potential, with D3's dispersion, laid the sheet on the film and set the stack's height. Then r²SCAN+rVV10 relaxed its atoms for up to about eight steps at Γ, and r²SCAN at one other k-point lined up the sheet and the film's middle by the potentials at their atoms. The insulator's edges are medians over 6 cells of the glass alone, which PET-MAD quenched and r²SCAN relaxed. They are from PBE0 with 1/ε∞ of exact exchange, in one snapshot of PET-MAD's zero-point and 300 K vibrations. The sheet is cut from the 2H crystal, as r²SCAN+rVV10 relaxes that. Its edges are the free sheet's in HSE06, each moved as spin–orbit coupling moves r²SCAN's. The code is our DFT code, but for the crystal, the spin–orbit shifts and the glass's ε∞, which are VASP's.", "check_against_measurements": {"summary": "This method failed its check, against 20 barriers for holes by photoemission on MoS₂ and WS₂ of one or more layers. A change of insulator was 1.31 eV off (root mean square), where 0.5 was allowed and predicting no change gives 1.28. The values were 1.0 eV off, and the worst, one each of TiO₂ and ZnO, 2.5 eV. Three changes of channel on silica were 0.95 eV off, against 0.57. Six conduction edges by internal photoemission were from 0.4 eV too low to 1.4 eV too high. These figures are from before hydrogen was tethered to the anions in the melt. The channel's gap, which the barrier for electrons subtracts, is unchecked, as are the density, the permittivity and the bonds.", "properties": {}}, "caveats": ["The barriers rest on the dipoles of the film's faces, which the potential and the assumed amount of hydrogen set, and the standard errors leave that out. The potential feels no long-range field, and nothing keeps a film unpolarised. So a stack's barriers are for the film's middle, between faces whose own can differ by 2 eV. An insulator that is grown on a sheet may meet it quite differently, and its screening of the sheet's gap isn't included.", "A stack has a gap if r²SCAN gives it over 0.3 eV at its one k-point. The others are averaged in, and the mean is unsound if they are the majority.", "By our own rule, a cell is partly crystallised if its cations' strongest Bragg peak is over half a perfect crystal's. Glassy ones have 0.15 to 0.4 of it, and some lie between.", "The hybrid's gaps of these glasses can miss those of real films by about 2 eV either way. Silica's is 9.9 eV against a measured 8.9 (Afanas'ev and Stesmans, 2000).", "The quick quench leaves defects in some films, such as molecules of water, or silicon with under four anions."], "against_photoemission": "This very pair wasn't compared. In the check's Al₂O₃ on monolayer MoS₂, the insulator's conduction edge over the channel's valence edge is 0.31 eV above one group's measured value, and the barrier for holes is 0.61 eV below one group's measured value. In the check's Al₂O₃ on multilayer MoS₂, the barrier for holes is within 0.1 eV of the median of 2 series of measurements (whose values span 0.0 eV). In the check's Al₀.₇₁Hf₀.₂₉O₁.₆₅ on multilayer MoS₂, the barrier for holes is 0.25 eV below one group's measured value. This design may miss by another amount.", "this_stack": {"electron_barrier_ev": 1.356, "hole_barrier_ev": 3.043, "r2scan_gap_at_one_k_point_ev": 2.132}, "mean_of_all_stacks": {"electron_barrier_ev": 1.763, "hole_barrier_ev": 2.636, "percent_with_a_gap": 100.0}, "partly_crystallised": false, "strongest_bragg_peak_of_the_cations": 0.261, "closest_pair_across_without_hydrogen": {"atoms": "S–O", "angstrom": 2.99}, "hydrogens_on_no_anion": 0, "quench_ps": 13.8, "structure_from_learned_potential": {"lattice_angstrom": [[11.0, 0.0, 0.0], [-5.5, 9.526, 0.0], [0.0, 0.0, 27.453]], "sites_fractional": [["Mo", 0.1803, 0.6696, 0.0639], ["S", 0.8474, 0.3364, 0.0069], ["S", 0.8482, 0.3365, 0.12], ["Mo", 0.3481, 0.0028, 0.0644], ["S", 0.0142, 0.6696, 0.0072], ["S", 0.0136, 0.6693, 0.1204], ["Mo", 0.1798, 0.1709, 0.0645], ["S", 0.8473, 0.8364, 0.0069], ["S", 0.8476, 0.8359, 0.1198], ["Mo", 0.3465, 0.5032, 0.064], ["S", 0.0141, 0.1698, 0.0073], ["S", 0.0124, 0.17, 0.1206], ["Mo", 0.5126, 0.8354, 0.0638], ["S", 0.1807, 0.5036, 0.0072], ["S", 0.1798, 0.5032, 0.1204], ["Mo", 0.5126, 0.3355, 0.0641], ["S", 0.1812, 0.0041, 0.0089], ["S", 0.18, 0.003, 0.1206], ["Mo", 0.6801, 0.6702, 0.0635], ["S", 0.3462, 0.3363, 0.0077], ["S", 0.3469, 0.3373, 0.1208], ["Mo", 0.8475, 0.0029, 0.0637], ["S", 0.5127, 0.6692, 0.0072], ["S", 0.5136, 0.6698, 0.1205], ["Mo", 0.6805, 0.1708, 0.0637], ["S", 0.3466, 0.8364, 0.0074], ["S", 0.3467, 0.8358, 0.1207], ["Mo", 0.8477, 0.5026, 0.0637], ["S", 0.5129, 0.1695, 0.0074], ["S", 0.5141, 0.1701, 0.1208], ["Mo", 0.0131, 0.8352, 0.0638], ["S", 0.6797, 0.5023, 0.0073], ["S", 0.6804, 0.5039, 0.12], ["Mo", 0.014, 0.3366, 0.0635], ["S", 0.68, 0.0029, 0.0073], ["S", 0.6799, 0.0041, 0.1198], ["O", 0.7854, 0.7342, 0.2926], ["O", 0.4579, 0.4109, 0.6725], ["O", 0.1692, 0.3371, 0.3866], ["O", 0.9775, 0.6546, 0.6378], ["O", 0.2978, 0.8855, 0.6248], ["O", 0.7028, 0.9416, 0.5906], ["O", 0.313, 0.6586, 0.6045], ["O", 0.0541, 0.1362, 0.7115], ["O", 0.3868, 0.1052, 0.8335], ["Ta", 0.8996, 0.4568, 0.6231], ["Al", 0.67, 0.8036, 0.2732], ["O", 0.7016, 0.3084, 0.5042], ["Ta", 0.3049, 0.3128, 0.4219], ["O", 0.0788, 0.6529, 0.3841], ["Ta", 0.8965, 0.3636, 0.5154], ["O", 0.4857, 0.6935, 0.5052], ["O", 0.4864, 0.0738, 0.548], ["O", 0.412, 0.2869, 0.3803], ["Ta", 0.4669, 0.0984, 0.77], ["Al", 0.9973, 0.3075, 0.409], ["O", 0.9245, 0.1323, 0.6288], ["Al", 0.9278, 0.6371, 0.4167], ["O", 0.092, 0.1837, 0.5455], ["O", 0.424, 0.6491, 0.365], ["O", 0.8846, 0.5227, 0.555], ["Al", 0.1501, 0.3553, 0.5698], ["O", 0.7421, 0.9569, 0.3097], ["O", 0.3768, 0.7995, 0.431], ["Al", 0.2627, 0.9487, 0.3163], ["Ta", 0.1287, 0.0251, 0.7278], ["O", 0.958, 0.3744, 0.3589], ["O", 0.8677, 0.1354, 0.3968], ["Al", 0.7968, 0.7929, 0.4609], ["O", 0.7722, 0.852, 0.678], ["O", 0.2212, 0.6994, 0.7148], ["Al", 0.0821, 0.9622, 0.4031], ["Al", 0.2763, 0.7933, 0.7764], ["O", 0.9581, 0.8098, 0.4373], ["Ta", 0.8868, 0.7675, 0.6449], ["O", 0.2034, 0.3505, 0.6292], ["O", 0.4675, 0.5296, 0.5838], ["O", 0.1597, 0.1175, 0.444], ["O", 0.0205, 0.3763, 0.4665], ["Ta", 0.3087, 0.93, 0.5592], ["O", 0.2541, 0.9436, 0.7549], ["O", 0.5126, 0.129, 0.699], ["Al", 0.1742, 0.3676, 0.3156], ["O", 0.3253, 0.8233, 0.3296], ["O", 0.6745, 0.8097, 0.4239], ["O", 0.9731, 0.4312, 0.7615], ["O", 0.9783, 0.3792, 0.6684], ["O", 0.3199, 0.3616, 0.3], ["Al", 0.7574, 0.5738, 0.32], ["O", 0.8581, 0.9281, 0.5038], ["Al", 0.3629, 0.689, 0.3103], ["O", 0.1849, 0.5379, 0.3069], ["Al", 0.1928, 0.1378, 0.5088], ["Al", 0.9691, 0.8826, 0.2996], ["Ta", 0.8398, 0.141, 0.329], ["Ta", 0.4105, 0.2105, 0.6759], ["O", 0.4256, 0.6449, 0.685], ["O", 0.5021, 0.2706, 0.6128], ["Al", 0.3335, 0.6553, 0.5414], ["O", 0.785, 0.5932, 0.381], ["O", 0.2756, 0.7716, 0.5249], ["O", 0.8894, 0.5283, 0.4667], ["O", 0.1306, 0.9729, 0.8988], ["Ta", 0.8091, 0.312, 0.7281], ["O", 0.4917, 0.7214, 0.2698], ["O", 0.3538, 0.3006, 0.4948], ["Al", 0.0278, 0.5369, 0.3306], ["O", 0.7469, 0.29, 0.5977], ["O", 0.0968, 0.8372, 0.2933], ["O", 0.9857, 0.9975, 0.2482], ["Al", 0.5994, 0.253, 0.5609], ["Al", 0.7583, 0.5077, 0.5093], ["O", 0.6631, 0.2463, 0.7763], ["Al", 0.3328, 0.467, 0.6721], ["O", 0.2706, 0.4748, 0.5273], ["O", 0.1793, 0.7944, 0.8298], ["Al", 0.7272, 0.3475, 0.2771], ["O", 0.8779, 0.5154, 0.2977], ["O", 0.6105, 0.407, 0.3007], ["O", 0.4605, 0.9283, 0.7784], ["O", 0.7191, 0.606, 0.63], ["O", 0.0262, 0.4148, 0.5729], ["Al", 0.1515, 0.5221, 0.7445], ["O", 0.7135, 0.3282, 0.2149], ["O", 0.3704, 0.118, 0.2989], ["Ta", 0.3599, 0.7641, 0.6614], ["Al", 0.0566, 0.2666, 0.6722], ["O", 0.1979, 0.9986, 0.5344], ["O", 0.9974, 0.85, 0.7039], ["Al", 0.2548, 0.7992, 0.3901], ["O", 0.788, 0.137, 0.7088], ["O", 0.724, 0.2052, 0.3051], ["O", 0.7448, 0.868, 0.215], ["O", 0.3529, 0.1999, 0.7441], ["O", 0.7711, 0.4139, 0.6826], ["O", 0.0807, 0.0086, 0.7972], ["O", 0.5979, 0.427, 0.5467], ["O", 0.0047, 0.982, 0.3524], ["O", 0.6907, 0.6222, 0.4903], ["O", 0.1956, 0.4092, 0.7156], ["O", 0.2616, 0.6227, 0.7941], ["O", 0.9345, 0.895, 0.5953], ["Al", 0.4247, 0.2901, 0.3119], ["O", 0.8471, 0.1725, 0.5287], ["Ta", 0.4824, 0.7086, 0.4273], ["O", 0.2269, 0.9425, 0.3858], ["Ta", 0.7402, 0.9909, 0.6589], ["O", 0.4259, 0.507, 0.4424], ["Ta", 0.1945, 0.9673, 0.8369], ["Al", 0.5617, 0.4607, 0.6143], ["O", 0.0134, 0.2254, 0.2946], ["O", 0.2309, 0.0771, 0.6618], ["O", 0.4945, 0.6081, 0.7813], ["O", 0.5417, 0.9177, 0.6671], ["Ta", 0.8792, 0.0335, 0.5585], ["Ta", 0.4799, 0.5073, 0.5169], ["H", 0.0114, 0.0922, 0.2603], ["H", 0.7018, 0.9107, 0.1966], ["H", 0.8922, 0.9578, 0.2287], ["H", 0.7089, 0.4013, 0.1975], ["H", 0.142, 0.9757, 0.9339], ["H", 0.4802, 0.5144, 0.7804], ["H", 0.3495, 0.6182, 0.7958], ["H", 0.5049, 0.6373, 0.7474]]}, "structure_after_r2scan": {"lattice_angstrom": [[11.0, 0.0, 0.0], [-5.5, 9.526, 0.0], [0.0, 0.0, 27.453]], "sites_fractional": [["Mo", 0.1949, 0.6697, 0.0652], ["S", 0.8619, 0.3367, 0.0079], ["S", 0.8626, 0.3364, 0.1217], ["Mo", 0.3626, 0.003, 0.0653], ["S", 0.0284, 0.6693, 0.0081], ["S", 0.028, 0.6692, 0.1222], ["Mo", 0.1948, 0.1704, 0.0656], ["S", 0.8616, 0.8362, 0.008], ["S", 0.8628, 0.836, 0.1217], ["Mo", 0.3618, 0.5032, 0.0653], ["S", 0.0286, 0.1695, 0.0083], ["S", 0.0277, 0.1698, 0.1223], ["Mo", 0.5278, 0.8359, 0.0651], ["S", 0.1954, 0.5034, 0.0083], ["S", 0.1946, 0.5028, 0.1221], ["Mo", 0.5276, 0.3357, 0.0653], ["S", 0.1954, 0.0035, 0.0095], ["S", 0.1949, 0.0026, 0.1222], ["Mo", 0.695, 0.6702, 0.0651], ["S", 0.3612, 0.3363, 0.0085], ["S", 0.3616, 0.3367, 0.1224], ["Mo", 0.8621, 0.0028, 0.0651], ["S", 0.5281, 0.6696, 0.0082], ["S", 0.5284, 0.6698, 0.1222], ["Mo", 0.6951, 0.1708, 0.0649], ["S", 0.3615, 0.8361, 0.0083], ["S", 0.3616, 0.8361, 0.1222], ["Mo", 0.862, 0.5028, 0.065], ["S", 0.5281, 0.17, 0.0081], ["S", 0.5282, 0.1693, 0.1221], ["Mo", 0.0278, 0.8354, 0.0651], ["S", 0.6945, 0.5027, 0.0084], ["S", 0.695, 0.5034, 0.1218], ["Mo", 0.0283, 0.3363, 0.0649], ["S", 0.695, 0.003, 0.0083], ["S", 0.6947, 0.0042, 0.1213], ["O", 0.7828, 0.7362, 0.2931], ["O", 0.4513, 0.4092, 0.6716], ["O", 0.1658, 0.3379, 0.3866], ["O", 0.9749, 0.6559, 0.637], ["O", 0.2944, 0.8868, 0.6238], ["O", 0.6972, 0.94, 0.5897], ["O", 0.308, 0.6593, 0.6033], ["O", 0.048, 0.1337, 0.7101], ["O", 0.3855, 0.1043, 0.8318], ["Ta", 0.8936, 0.4582, 0.6227], ["Al", 0.6672, 0.8052, 0.2733], ["O", 0.6953, 0.3094, 0.5035], ["Ta", 0.3008, 0.3133, 0.4218], ["O", 0.0744, 0.6532, 0.3841], ["Ta", 0.8907, 0.366, 0.5149], ["O", 0.4831, 0.695, 0.5058], ["O", 0.4813, 0.0716, 0.5469], ["O", 0.4103, 0.2877, 0.3813], ["Ta", 0.4649, 0.0985, 0.7684], ["Al", 0.9941, 0.3079, 0.4096], ["O", 0.919, 0.131, 0.6275], ["Al", 0.9239, 0.6374, 0.4164], ["O", 0.0856, 0.1851, 0.5444], ["O", 0.42, 0.6483, 0.365], ["O", 0.8778, 0.5237, 0.5547], ["Al", 0.1446, 0.357, 0.5684], ["O", 0.7393, 0.9581, 0.31], ["O", 0.3699, 0.7964, 0.4316], ["Al", 0.2587, 0.9487, 0.3166], ["Ta", 0.1218, 0.0222, 0.7272], ["O", 0.9553, 0.3762, 0.3601], ["O", 0.8647, 0.1357, 0.3977], ["Al", 0.7923, 0.7934, 0.46], ["O", 0.7644, 0.8488, 0.6773], ["O", 0.2141, 0.6975, 0.7138], ["Al", 0.0783, 0.9627, 0.4031], ["Al", 0.2731, 0.7927, 0.7753], ["O", 0.9545, 0.8099, 0.4374], ["Ta", 0.8804, 0.7666, 0.6444], ["O", 0.1967, 0.3492, 0.6277], ["O", 0.4585, 0.5261, 0.5842], ["O", 0.1555, 0.1179, 0.4439], ["O", 0.0172, 0.377, 0.4672], ["Ta", 0.3026, 0.93, 0.5582], ["O", 0.2509, 0.9438, 0.7537], ["O", 0.5078, 0.1281, 0.6973], ["Al", 0.1699, 0.3681, 0.3157], ["O", 0.3221, 0.8238, 0.33], ["O", 0.6705, 0.811, 0.4237], ["O", 0.97, 0.4311, 0.7609], ["O", 0.9717, 0.3774, 0.6675], ["O", 0.3155, 0.3612, 0.3008], ["Al", 0.7542, 0.5752, 0.3199], ["O", 0.8541, 0.9277, 0.5034], ["Al", 0.3595, 0.6896, 0.3103], ["O", 0.1809, 0.5386, 0.3072], ["Al", 0.187, 0.1382, 0.5085], ["Al", 0.9657, 0.8841, 0.2997], ["Ta", 0.836, 0.1419, 0.33], ["Ta", 0.404, 0.2087, 0.6751], ["O", 0.4198, 0.6444, 0.6837], ["O", 0.4955, 0.2687, 0.6115], ["Al", 0.3283, 0.6571, 0.5401], ["O", 0.7806, 0.5934, 0.3811], ["O", 0.2683, 0.7714, 0.5239], ["O", 0.8849, 0.5282, 0.4666], ["O", 0.1368, 0.9766, 0.8987], ["Ta", 0.8068, 0.3124, 0.7272], ["O", 0.4887, 0.7212, 0.2702], ["O", 0.348, 0.3017, 0.4952], ["Al", 0.0235, 0.5366, 0.3308], ["O", 0.742, 0.2905, 0.5965], ["O", 0.0926, 0.8374, 0.2939], ["O", 0.9831, 0.9979, 0.2481], ["Al", 0.5934, 0.2505, 0.5601], ["Al", 0.752, 0.5079, 0.5085], ["O", 0.6604, 0.2461, 0.7751], ["Al", 0.3276, 0.4669, 0.6701], ["O", 0.2655, 0.4771, 0.5264], ["O", 0.1785, 0.7943, 0.8289], ["Al", 0.7223, 0.3467, 0.2784], ["O", 0.8736, 0.5149, 0.2982], ["O", 0.6064, 0.4082, 0.3013], ["O", 0.457, 0.9273, 0.776], ["O", 0.7141, 0.6025, 0.629], ["O", 0.0204, 0.4156, 0.5721], ["Al", 0.1479, 0.5211, 0.7434], ["O", 0.7095, 0.3217, 0.2168], ["O", 0.3661, 0.1184, 0.2997], ["Ta", 0.3541, 0.764, 0.6605], ["Al", 0.0505, 0.2648, 0.6709], ["O", 0.1914, 0.9997, 0.5347], ["O", 0.9892, 0.8462, 0.7044], ["Al", 0.2506, 0.7987, 0.3902], ["O", 0.7839, 0.1367, 0.7077], ["O", 0.7185, 0.2062, 0.3084], ["O", 0.7427, 0.8685, 0.2154], ["O", 0.3507, 0.2002, 0.7433], ["O", 0.7664, 0.414, 0.682], ["O", 0.0803, 0.0099, 0.7965], ["O", 0.5923, 0.4278, 0.546], ["O", 0.0022, 0.9843, 0.3524], ["O", 0.6855, 0.6227, 0.4897], ["O", 0.1902, 0.4078, 0.7138], ["O", 0.2608, 0.6222, 0.7922], ["O", 0.9294, 0.8939, 0.5956], ["Al", 0.4213, 0.2907, 0.3126], ["O", 0.8387, 0.1719, 0.5278], ["Ta", 0.4781, 0.7089, 0.427], ["O", 0.2228, 0.9423, 0.3861], ["Ta", 0.7346, 0.989, 0.6581], ["O", 0.4197, 0.5078, 0.443], ["Ta", 0.1941, 0.9675, 0.8362], ["Al", 0.555, 0.4583, 0.6137], ["O", 0.0083, 0.2273, 0.2949], ["O", 0.2244, 0.0729, 0.6616], ["O", 0.4955, 0.6144, 0.7807], ["O", 0.5362, 0.9172, 0.6663], ["Ta", 0.8728, 0.036, 0.5571], ["Ta", 0.475, 0.5083, 0.5172], ["H", 0.008, 0.093, 0.2592], ["H", 0.7017, 0.9123, 0.1963], ["H", 0.889, 0.9563, 0.2284], ["H", 0.6986, 0.3882, 0.1974], ["H", 0.1527, 0.9797, 0.9336], ["H", 0.4876, 0.5232, 0.7811], ["H", 0.3495, 0.6187, 0.7941], ["H", 0.5072, 0.6421, 0.7465]]}, "definitions": "The barrier for holes is the channel's valence edge less the insulator's, and that for electrons is the insulator's conduction edge less the channel's. By our own rule, the glass's valence edge passes over one filled level for every 20 anions, which in oxides usually puts it 0.2 to 0.7 eV under the highest, and with nitrogen can put it further. Its conduction edge passes over up to as many empty levels that are spread over fewer than ten atoms.", "run_times": ["r²SCAN and HSE06 on the channel in our DFT code, 2 runs (3 to 12 atoms): 8 to 30 s each on 16 vCPUs (AMD EPYC, Intel Xeon).", "melt, quench and vibrations of the glass with PET-MAD, 6 runs (110 atoms): 2,132 to 2,252 s each on 4 vCPUs (AMD EPYC).", "r²SCAN relaxation of the glass in our DFT code, 6 runs (110 atoms): 205 to 323 s each on 16 vCPUs (AMD EPYC, Intel Xeon).", "levels of the glass in our DFT code, once with HSE06 and twice with dielectric-dependent PBE0, 6 runs (110 atoms): 183 to 778 s each on 16 vCPUs (AMD EPYC, Intel Xeon).", "melt and quench of the film with PET-MAD, 16 runs (128 atoms): 789 to 2,928 s each on 4 vCPUs (AMD EPYC, Intel Xeon).", "relaxation of the sheet on the film with PET-MAD and D3, 16 runs (164 atoms): 311 to 569 s each on 4 vCPUs (AMD EPYC).", "r²SCAN+rVV10 relaxation of the stack in our DFT code, 16 runs (164 atoms): 71 to 203 s each on 16 vCPUs (AMD EPYC, Intel Xeon)."]}